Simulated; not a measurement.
{"material": "amorphous La₀.₈Dy₀.₂O₁.₅ on GaN", "family": "amorphous insulators on GaN and silicon carbide", "design": {"channel": "GaN", "host": "La", "guest": "Dy", "share": 0.2, "nitrogen": 0}, "what": "one periodic stack of partly crystallised La₀.₈Dy₀.₂O₁.₅ and GaN(0001), with two interfaces", "formula": "Dy8Ga120La32H18N120O69", "method": "Quenched from the melt with the learned potential PET-MAD, and partly relaxed in r²SCAN (our DFT code) with the channel's inner planes held. The barriers use this stack's line-up, HSE06 edges for the channel, and dielectric-dependent PBE0 edges for the vibrating glass. The channel is two mirrored halves, whose backs are capped with hydrogen and face each other across a gap.", "check_against_measurements": {"summary": "Barriers for holes were compared with 18 photoemission values from three groups, mostly of simple oxides on GaN. A change of insulator within one group's values was 0.63 eV off, against 1.03 eV for predicting no change, but among the metal oxides alone it was hardly better than predicting no change. Barriers for electrons failed the same check (1.6 eV off, no better than no change), and oxynitrides, the interface's own dipole and the other properties are unchecked.", "properties": {"barrier for holes": {"bar": "missed, with an error in a change of 0.63 eV, where 0.5 was allowed and predicting no change gives 1.03", "least_change_taken_as_resolved": "0.65 eV"}}, "failed": {"barrier for electrons": "an error in a change of 1.63 eV, against a bar of 0.50 and 1.60 for predicting no change"}}, "known_limit": "Against 12 measured cases on GaN and SiC, ten of this method's conduction edges were within about 0.8 eV, as often high as low. MgO's was about 3 eV too low, and that of an oxide of Al and Ti 1.5 eV too high. So a change in the barrier for electrons between insulators was no better than predicting none. Where our DFT code holds a lanthanide's 4f shell in the core, it uses pslibrary's PAW files with an added f projector. That projector was set by agreement with VASP, so a repeat in VASP isn't wholly independent.", "caveats": ["The learned potential treated Dy as Y. DFT has Dy with its 4f shell in the core, so the edges leave out any 4f levels.", "By our own rule, a cell is partly crystallised if its cations' strongest Bragg peak is over half a perfect crystal's. Glassy ones have 0.15 to 0.4 of it, and some lie between.", "The hybrid's gaps of these glasses can miss those of real films by about 2 eV either way. Silica's is 9.9 eV against a measured 8.9 (Afanas'ev and Stesmans, 2000), and MgO's barriers on GaN are 2.3 eV for holes and 0.1 for electrons, against a measured 1.2 and 2.8 (Supardan and colleagues, 2019)."], "against_photoemission": "This very pair wasn't compared. In the check's La₂O₃ on GaN, the barrier for holes is 0.97 eV below one group's measured value. This design may miss by another amount.", "quench_ps": 13.8, "partly_crystallised": true, "strongest_bragg_peak_of_the_cations": 0.598, "barriers_ev": {"electrons": 1.638, "holes": 0.194}, "r2scan_gap_at_one_k_point_ev": 1.631, "largest_force_left_ev_angstrom": 0.249, "structure_from_learned_potential": {"lattice_angstrom": [[9.567, 5.524, 0.0], [-9.567, 5.524, 0.0], [0.0, 0.0, 49.118]], "sites_fractional": [["Ga", 0.0046, 0.5037, 0.5747], ["Ga", 0.1703, 0.8344, 0.5629], ["Ga", 0.0025, 0.0018, 0.5621], ["Ga", 0.1676, 0.3373, 0.573], ["Ga", 0.3437, 0.6716, 0.5727], ["Ga", 0.3298, 0.163, 0.5735], ["Ga", 0.5121, 0.4968, 0.572], ["Ga", 0.6725, 0.8276, 0.5717], ["Ga", 0.503, 0.0028, 0.5722], ["Ga", 0.679, 0.3344, 0.5715], ["Ga", 0.8449, 0.6688, 0.5723], ["Ga", 0.8356, 0.1624, 0.5729], ["N", 0.1725, 0.6672, 0.5589], ["N", 0.3363, 0.0026, 0.5577], ["N", 0.1696, 0.1711, 0.5581], ["N", 0.3407, 0.5014, 0.5601], ["N", 0.5072, 0.8362, 0.5589], ["N", 0.5024, 0.3249, 0.5593], ["N", 0.6753, 0.6639, 0.558], ["N", 0.834, 0.9978, 0.5573], ["N", 0.6716, 0.1641, 0.5583], ["N", 0.8423, 0.503, 0.5583], ["N", 0.0051, 0.8366, 0.5558], ["N", 0.0007, 0.3348, 0.5596], ["Ga", 0.1669, 0.6633, 0.518], ["Ga", 0.3365, 0.0031, 0.5176], ["Ga", 0.17, 0.1703, 0.5176], ["Ga", 0.3349, 0.5003, 0.5194], ["Ga", 0.5007, 0.8338, 0.519], ["Ga", 0.501, 0.3325, 0.5192], ["Ga", 0.6674, 0.666, 0.5186], ["Ga", 0.8304, 0.0, 0.5173], ["Ga", 0.6675, 0.1666, 0.5188], ["Ga", 0.8346, 0.5, 0.5188], ["Ga", 0.9984, 0.8314, 0.5159], ["Ga", 0.9996, 0.3334, 0.5195], ["N", 0.0, 0.5, 0.5053], ["N", 0.1667, 0.8333, 0.5053], ["N", 0.0, 0.0, 0.5053], ["N", 0.1667, 0.3333, 0.5053], ["N", 0.3333, 0.6667, 0.5053], ["N", 0.3333, 0.1667, 0.5053], ["N", 0.5, 0.5, 0.5053], ["N", 0.6667, 0.8333, 0.5053], ["N", 0.5, 0.0, 0.5053], ["N", 0.6667, 0.3333, 0.5053], ["N", 0.8333, 0.6667, 0.5053], ["N", 0.8333, 0.1667, 0.5053], ["Ga", 0.0, 0.5, 0.4655], ["Ga", 0.1667, 0.8333, 0.4655], ["Ga", 0.0, 0.0, 0.4655], ["Ga", 0.1667, 0.3333, 0.4655], ["Ga", 0.3333, 0.6667, 0.4655], ["Ga", 0.3333, 0.1667, 0.4655], ["Ga", 0.5, 0.5, 0.4655], ["Ga", 0.6667, 0.8333, 0.4655], ["Ga", 0.5, 0.0, 0.4655], ["Ga", 0.6667, 0.3333, 0.4655], ["Ga", 0.8333, 0.6667, 0.4655], ["Ga", 0.8333, 0.1667, 0.4655], ["N", 0.1667, 0.6667, 0.4524], ["N", 0.3333, 1.0, 0.4524], ["N", 0.1667, 0.1667, 0.4524], ["N", 0.3333, 0.5, 0.4524], ["N", 0.5, 0.8333, 0.4524], ["N", 0.5, 0.3333, 0.4524], ["N", 0.6667, 0.6667, 0.4524], ["N", 0.8333, 1.0, 0.4524], ["N", 0.6667, 0.1667, 0.4524], ["N", 0.8333, 0.5, 0.4524], ["N", 0.0, 0.8333, 0.4524], ["N", 1.0, 0.3333, 0.4524], ["Ga", 0.1667, 0.6667, 0.4126], ["Ga", 0.3333, 1.0, 0.4126], ["Ga", 0.1667, 0.1667, 0.4126], ["Ga", 0.3333, 0.5, 0.4126], ["Ga", 0.5, 0.8333, 0.4126], ["Ga", 0.5, 0.3333, 0.4126], ["Ga", 0.6667, 0.6667, 0.4126], ["Ga", 0.8333, 1.0, 0.4126], ["Ga", 0.6667, 0.1667, 0.4126], ["Ga", 0.8333, 0.5, 0.4126], ["Ga", 0.0, 0.8333, 0.4126], ["Ga", 1.0, 0.3333, 0.4126], ["N", 0.0, 0.5, 0.3996], ["N", 0.1667, 0.8333, 0.3996], ["N", 0.0, 0.0, 0.3996], ["N", 0.1667, 0.3333, 0.3996], ["N", 0.3333, 0.6667, 0.3996], ["N", 0.3333, 0.1667, 0.3996], ["N", 0.5, 0.5, 0.3996], ["N", 0.6667, 0.8333, 0.3996], ["N", 0.5, 0.0, 0.3996], ["N", 0.6667, 0.3333, 0.3996], ["N", 0.8333, 0.6667, 0.3996], ["N", 0.8333, 0.1667, 0.3996], ["Ga", 0.0, 0.5, 0.3597], ["Ga", 0.1667, 0.8333, 0.3597], ["Ga", 0.0, 0.0, 0.3597], ["Ga", 0.1667, 0.3333, 0.3597], ["Ga", 0.3333, 0.6667, 0.3597], ["Ga", 0.3333, 0.1667, 0.3597], ["Ga", 0.5, 0.5, 0.3597], ["Ga", 0.6667, 0.8333, 0.3597], ["Ga", 0.5, 0.0, 0.3597], ["Ga", 0.6667, 0.3333, 0.3597], ["Ga", 0.8333, 0.6667, 0.3597], ["Ga", 0.8333, 0.1667, 0.3597], ["N", 0.1667, 0.6667, 0.3467], ["N", 0.3333, 1.0, 0.3467], ["N", 0.1667, 0.1667, 0.3467], ["N", 0.3333, 0.5, 0.3467], ["N", 0.5, 0.8333, 0.3467], ["N", 0.5, 0.3333, 0.3467], ["N", 0.6667, 0.6667, 0.3467], ["N", 0.8333, 1.0, 0.3467], ["N", 0.6667, 0.1667, 0.3467], ["N", 0.8333, 0.5, 0.3467], ["N", 0.0, 0.8333, 0.3467], ["N", 1.0, 0.3333, 0.3467], ["H", 0.3333, 1.0, 0.3259], ["H", 0.1667, 0.1667, 0.3259], ["H", 0.3333, 0.5, 0.3259], ["H", 0.5, 0.8333, 0.3259], ["H", 0.6667, 0.6667, 0.3259], ["H", 0.6667, 0.1667, 0.3259], ["H", 0.8333, 0.5, 0.3259], ["H", 0.0, 0.8333, 0.3259], ["H", 1.0, 0.3333, 0.3259], ["Ga", 0.9987, 0.4931, 0.9979], ["Ga", 0.1626, 0.8286, 0.9988], ["Ga", 0.0016, 0.0052, 0.9994], ["Ga", 0.165, 0.3295, 0.0101], ["Ga", 0.3296, 0.6654, 0.9976], ["Ga", 0.3332, 0.1701, 0.9991], ["Ga", 0.5012, 0.4994, 0.0081], ["Ga", 0.6642, 0.8325, 0.0001], ["Ga", 0.5011, 0.9982, 0.997], ["Ga", 0.6706, 0.3357, 0.9984], ["Ga", 0.8326, 0.6679, 0.9963], ["Ga", 0.8317, 0.1619, 0.0081], ["N", 0.1633, 0.661, 0.0124], ["N", 0.3344, 0.001, 0.0111], ["N", 0.1679, 0.1647, 0.0151], ["N", 0.3325, 0.4994, 0.0136], ["N", 0.496, 0.8314, 0.0125], ["N", 0.5026, 0.3325, 0.0134], ["N", 0.6671, 0.6672, 0.0135], ["N", 0.8319, 0.996, 0.0146], ["N", 0.6658, 0.1661, 0.0126], ["N", 0.8361, 0.5024, 0.0115], ["N", 0.9971, 0.8348, 0.0117], ["N", 0.998, 0.3298, 0.0151], ["Ga", 0.1662, 0.6663, 0.0521], ["Ga", 0.3333, 0.999, 0.0516], ["Ga", 0.1668, 0.163, 0.0545], ["Ga", 0.3344, 0.5032, 0.0548], ["Ga", 0.4992, 0.8337, 0.0521], ["Ga", 0.5003, 0.3308, 0.0536], ["Ga", 0.6701, 0.6693, 0.0536], ["Ga", 0.8335, 0.9976, 0.0541], ["Ga", 0.6636, 0.1661, 0.0533], ["Ga", 0.8341, 0.5013, 0.0516], ["Ga", 0.9997, 0.8327, 0.0518], ["Ga", 0.9986, 0.335, 0.0553], ["N", 0.0, 0.5, 0.0659], ["N", 0.1667, 0.8333, 0.0659], ["N", 0.0, 0.0, 0.0659], ["N", 0.1667, 0.3333, 0.0659], ["N", 0.3333, 0.6667, 0.0659], ["N", 0.3333, 0.1667, 0.0659], ["N", 0.5, 0.5, 0.0659], ["N", 0.6667, 0.8333, 0.0659], ["N", 0.5, 0.0, 0.0659], ["N", 0.6667, 0.3333, 0.0659], ["N", 0.8333, 0.6667, 0.0659], ["N", 0.8333, 0.1667, 0.0659], ["Ga", 0.0, 0.5, 0.1058], ["Ga", 0.1667, 0.8333, 0.1058], ["Ga", 0.0, 0.0, 0.1058], ["Ga", 0.1667, 0.3333, 0.1058], ["Ga", 0.3333, 0.6667, 0.1058], ["Ga", 0.3333, 0.1667, 0.1058], ["Ga", 0.5, 0.5, 0.1058], ["Ga", 0.6667, 0.8333, 0.1058], ["Ga", 0.5, 0.0, 0.1058], ["Ga", 0.6667, 0.3333, 0.1058], ["Ga", 0.8333, 0.6667, 0.1058], ["Ga", 0.8333, 0.1667, 0.1058], ["N", 0.1667, 0.6667, 0.1188], ["N", 0.3333, 1.0, 0.1188], ["N", 0.1667, 0.1667, 0.1188], ["N", 0.3333, 0.5, 0.1188], ["N", 0.5, 0.8333, 0.1188], ["N", 0.5, 0.3333, 0.1188], ["N", 0.6667, 0.6667, 0.1188], ["N", 0.8333, 1.0, 0.1188], ["N", 0.6667, 0.1667, 0.1188], ["N", 0.8333, 0.5, 0.1188], ["N", 0.0, 0.8333, 0.1188], ["N", 1.0, 0.3333, 0.1188], ["Ga", 0.1667, 0.6667, 0.1586], ["Ga", 0.3333, 1.0, 0.1586], ["Ga", 0.1667, 0.1667, 0.1586], ["Ga", 0.3333, 0.5, 0.1586], ["Ga", 0.5, 0.8333, 0.1586], ["Ga", 0.5, 0.3333, 0.1586], ["Ga", 0.6667, 0.6667, 0.1586], ["Ga", 0.8333, 1.0, 0.1586], ["Ga", 0.6667, 0.1667, 0.1586], ["Ga", 0.8333, 0.5, 0.1586], ["Ga", 0.0, 0.8333, 0.1586], ["Ga", 1.0, 0.3333, 0.1586], ["N", 0.0, 0.5, 0.1717], ["N", 0.1667, 0.8333, 0.1717], ["N", 0.0, 0.0, 0.1717], ["N", 0.1667, 0.3333, 0.1717], ["N", 0.3333, 0.6667, 0.1717], ["N", 0.3333, 0.1667, 0.1717], ["N", 0.5, 0.5, 0.1717], ["N", 0.6667, 0.8333, 0.1717], ["N", 0.5, 0.0, 0.1717], ["N", 0.6667, 0.3333, 0.1717], ["N", 0.8333, 0.6667, 0.1717], ["N", 0.8333, 0.1667, 0.1717], ["Ga", 0.0, 0.5, 0.2115], ["Ga", 0.1667, 0.8333, 0.2115], ["Ga", 0.0, 0.0, 0.2115], ["Ga", 0.1667, 0.3333, 0.2115], ["Ga", 0.3333, 0.6667, 0.2115], ["Ga", 0.3333, 0.1667, 0.2115], ["Ga", 0.5, 0.5, 0.2115], ["Ga", 0.6667, 0.8333, 0.2115], ["Ga", 0.5, 0.0, 0.2115], ["Ga", 0.6667, 0.3333, 0.2115], ["Ga", 0.8333, 0.6667, 0.2115], ["Ga", 0.8333, 0.1667, 0.2115], ["N", 0.1667, 0.6667, 0.2245], ["N", 0.3333, 1.0, 0.2245], ["N", 0.1667, 0.1667, 0.2245], ["N", 0.3333, 0.5, 0.2245], ["N", 0.5, 0.8333, 0.2245], ["N", 0.5, 0.3333, 0.2245], ["N", 0.6667, 0.6667, 0.2245], ["N", 0.8333, 1.0, 0.2245], ["N", 0.6667, 0.1667, 0.2245], ["N", 0.8333, 0.5, 0.2245], ["N", 0.0, 0.8333, 0.2245], ["N", 1.0, 0.3333, 0.2245], ["H", 0.3333, 1.0, 0.2453], ["H", 0.1667, 0.1667, 0.2453], ["H", 0.3333, 0.5, 0.2453], ["H", 0.5, 0.8333, 0.2453], ["H", 0.6667, 0.6667, 0.2453], ["H", 0.6667, 0.1667, 0.2453], ["H", 0.8333, 0.5, 0.2453], ["H", 0.0, 0.8333, 0.2453], ["H", 1.0, 0.3333, 0.2453], ["O", 0.1601, 0.9256, 0.9016], ["O", 0.3945, 0.5074, 0.8253], ["La", 0.7611, 0.1831, 0.8247], ["Dy", 0.5847, 0.4696, 0.7029], ["La", 0.3708, 0.5011, 0.6344], ["La", 0.5204, 0.2452, 0.633], ["O", 0.1945, 0.2984, 0.8627], ["O", 0.6788, 0.9307, 0.706], ["La", 0.1882, 0.3009, 0.9397], ["Dy", 0.8615, 0.7035, 0.7518], ["La", 0.0907, 0.1263, 0.6359], ["O", 0.9121, 0.7076, 0.6067], ["O", 0.5184, 0.0056, 0.9594], ["O", 0.4011, 0.8688, 0.665], ["O", 0.6656, 0.1683, 0.658], ["O", 0.3263, 0.8113, 0.9154], ["O", 0.7003, 0.9849, 0.9135], ["O", 0.613, 0.4697, 0.8662], ["O", 0.2524, 0.7756, 0.8134], ["La", 0.2071, 0.7216, 0.6367], ["La", 0.9943, 0.3071, 0.8791], ["O", 0.0101, 0.6286, 0.7638], ["O", 0.7154, 0.3348, 0.6081], ["Dy", 0.1738, 0.367, 0.6921], ["Dy", 0.6883, 0.8668, 0.8747], ["La", 0.6034, 0.9315, 0.6347], ["O", 0.1619, 0.3291, 0.6103], ["O", 0.0026, 0.3582, 0.8342], ["O", 0.0433, 0.9157, 0.7327], ["O", 0.1545, 0.8131, 0.962], ["O", 0.5266, 0.1974, 0.9121], ["O", 0.1199, 0.0565, 0.8227], ["La", 0.26, 0.7777, 0.7588], ["La", 0.6311, 0.4755, 0.9316], ["La", 0.7058, 0.1902, 0.9293], ["O", 0.6894, 0.8174, 0.6082], ["O", 0.9383, 0.9, 0.6579], ["O", 0.9868, 0.2141, 0.6695], ["La", 0.7469, 0.6764, 0.6372], ["Dy", 0.5023, 0.8021, 0.9354], ["O", 0.6777, 0.8489, 0.9639], ["O", 0.3874, 0.3806, 0.9156], ["O", 0.0023, 0.4381, 0.9631], ["O", 0.0507, 0.6291, 0.8642], ["O", 0.6232, 0.9855, 0.7992], ["La", 0.4265, 0.7228, 0.6956], ["La", 0.2702, 0.8277, 0.8703], ["O", 0.803, 0.8469, 0.7723], ["O", 0.5006, 0.2534, 0.7221], ["La", 0.102, 0.6193, 0.9323], ["O", 0.8011, 0.6699, 0.96], ["O", 0.4484, 0.7171, 0.768], ["O", 0.5546, 0.7022, 0.659], ["La", 0.5831, 0.0939, 0.7012], ["La", 0.3953, 0.5165, 0.8802], ["O", 0.4852, 0.0102, 0.6089], ["La", 0.8917, 0.3169, 0.6367], ["O", 0.5384, 0.4863, 0.6089], ["O", 0.8559, 0.0473, 0.8478], ["O", 0.3538, 0.6891, 0.6105], ["La", 0.653, 0.9302, 0.755], ["La", 0.8606, 0.8951, 0.9341], ["La", 0.6086, 0.2724, 0.7669], ["O", 0.7369, 0.2319, 0.8715], ["La", 0.1058, 0.0534, 0.8735], ["O", 0.1692, 0.4647, 0.9079], ["O", 0.272, 0.2915, 0.6633], ["O", 0.556, 0.2557, 0.8191], ["La", 0.6108, 0.5126, 0.8171], ["La", 0.2433, 0.1225, 0.741], ["O", 0.436, 0.8983, 0.7281], ["O", 0.3195, 0.2007, 0.9634], ["O", 0.15, 0.4598, 0.7837], ["O", 0.8353, 0.5133, 0.9114], ["La", 0.8849, 0.9253, 0.6994], ["O", 0.2927, 0.1388, 0.6102], ["O", 0.329, 0.64, 0.9613], ["O", 0.0287, 0.1452, 0.9092], ["O", 0.0061, 0.0624, 0.9646], ["O", 0.409, 0.4982, 0.7103], ["O", 0.6254, 0.4457, 0.6621], ["O", 0.2227, 0.5591, 0.6647], ["La", 0.9839, 0.3984, 0.7507], ["O", 0.2026, 0.5608, 0.7285], ["O", 0.7318, 0.1891, 0.7399], ["O", 0.8573, 0.6498, 0.8256], ["O", 0.8744, 0.8334, 0.8824], ["Dy", 0.5477, 0.2458, 0.8684], ["O", 0.8394, 0.1326, 0.6099], ["La", 0.3376, 0.4808, 0.7557], ["La", 0.4581, 0.7507, 0.8166], ["Dy", 0.3265, 0.0882, 0.8109], ["O", 0.5851, 0.6888, 0.9085], ["O", 0.3435, 0.0633, 0.856], ["La", 0.8775, 0.8852, 0.8168], ["O", 0.7653, 0.6781, 0.7124], ["O", 0.6631, 0.3273, 0.9618], ["O", 0.8337, 0.3519, 0.7893], ["O", 0.3372, 0.0203, 0.7701], ["O", 0.4575, 0.7789, 0.864], ["O", 0.3251, 0.2657, 0.7826], ["O", 0.1362, 0.2671, 0.7334], ["Dy", 0.8543, 0.628, 0.8732], ["La", 0.1779, 0.3097, 0.8162], ["O", 0.0379, 0.525, 0.6117], ["La", 0.317, 0.0144, 0.9365], ["La", 0.0225, 0.5679, 0.8146], ["O", 0.6651, 0.5034, 0.7673], ["O", 0.6604, 0.7451, 0.8342]]}, "structure_after_r2scan": {"lattice_angstrom": [[9.567, 5.524, 0.0], [-9.567, 5.524, 0.0], [0.0, 0.0, 49.118]], "sites_fractional": [["Ga", 0.0037, 0.5061, 0.574], ["Ga", 0.1702, 0.8358, 0.5634], ["Ga", 0.0009, 0.0011, 0.5634], ["Ga", 0.1669, 0.339, 0.5726], ["Ga", 0.3428, 0.6703, 0.5717], ["Ga", 0.3284, 0.1643, 0.5739], ["Ga", 0.5091, 0.4985, 0.5727], ["Ga", 0.67, 0.8299, 0.5721], ["Ga", 0.4998, 0.9998, 0.5724], ["Ga", 0.674, 0.3348, 0.5716], ["Ga", 0.8399, 0.6692, 0.5735], ["Ga", 0.8351, 0.1659, 0.573], ["N", 0.1723, 0.6688, 0.5583], ["N", 0.3352, 0.0042, 0.5576], ["N", 0.1674, 0.1708, 0.5581], ["N", 0.3395, 0.501, 0.5591], ["N", 0.5058, 0.8359, 0.5582], ["N", 0.5001, 0.3273, 0.5592], ["N", 0.6727, 0.6657, 0.5583], ["N", 0.8338, 0.0001, 0.5577], ["N", 0.6689, 0.1645, 0.5586], ["N", 0.8391, 0.5046, 0.5585], ["N", 0.003, 0.8354, 0.5564], ["N", 0.9996, 0.337, 0.5591], ["Ga", 0.167, 0.6639, 0.518], ["Ga", 0.3365, 0.0034, 0.5179], ["Ga", 0.1695, 0.17, 0.5181], ["Ga", 0.3349, 0.5002, 0.5193], ["Ga", 0.5009, 0.834, 0.5189], ["Ga", 0.5005, 0.3329, 0.5195], ["Ga", 0.6671, 0.666, 0.5191], ["Ga", 0.8305, 0.0002, 0.5179], ["Ga", 0.6672, 0.1667, 0.5192], ["Ga", 0.8341, 0.5004, 0.5192], ["Ga", 0.9981, 0.8314, 0.5166], ["Ga", 0.9994, 0.3336, 0.5195], ["N", 0.0, 0.5, 0.5053], ["N", 0.1667, 0.8333, 0.5053], ["N", 0.0, 0.0, 0.5053], ["N", 0.1667, 0.3333, 0.5053], ["N", 0.3333, 0.6667, 0.5053], ["N", 0.3333, 0.1667, 0.5053], ["N", 0.5, 0.5, 0.5053], ["N", 0.6667, 0.8333, 0.5053], ["N", 0.5, 0.0, 0.5053], ["N", 0.6667, 0.3333, 0.5053], ["N", 0.8333, 0.6667, 0.5053], ["N", 0.8333, 0.1667, 0.5053], ["Ga", 0.0, 0.5, 0.4655], ["Ga", 0.1667, 0.8333, 0.4655], ["Ga", 0.0, 0.0, 0.4655], ["Ga", 0.1667, 0.3333, 0.4655], ["Ga", 0.3333, 0.6667, 0.4655], ["Ga", 0.3333, 0.1667, 0.4655], ["Ga", 0.5, 0.5, 0.4655], ["Ga", 0.6667, 0.8333, 0.4655], ["Ga", 0.5, 0.0, 0.4655], ["Ga", 0.6667, 0.3333, 0.4655], ["Ga", 0.8333, 0.6667, 0.4655], ["Ga", 0.8333, 0.1667, 0.4655], ["N", 0.1667, 0.6667, 0.4524], ["N", 0.3333, 1.0, 0.4524], ["N", 0.1667, 0.1667, 0.4524], ["N", 0.3333, 0.5, 0.4524], ["N", 0.5, 0.8333, 0.4524], ["N", 0.5, 0.3333, 0.4524], ["N", 0.6667, 0.6667, 0.4524], ["N", 0.8333, 1.0, 0.4524], ["N", 0.6667, 0.1667, 0.4524], ["N", 0.8333, 0.5, 0.4524], ["N", 0.0, 0.8333, 0.4524], ["N", 1.0, 0.3333, 0.4524], ["Ga", 0.1667, 0.6667, 0.4126], ["Ga", 0.3333, 1.0, 0.4126], ["Ga", 0.1667, 0.1667, 0.4126], ["Ga", 0.3333, 0.5, 0.4126], ["Ga", 0.5, 0.8333, 0.4126], ["Ga", 0.5, 0.3333, 0.4126], ["Ga", 0.6667, 0.6667, 0.4126], ["Ga", 0.8333, 1.0, 0.4126], ["Ga", 0.6667, 0.1667, 0.4126], ["Ga", 0.8333, 0.5, 0.4126], ["Ga", 0.0, 0.8333, 0.4126], ["Ga", 1.0, 0.3333, 0.4126], ["N", 0.0, 0.5, 0.3996], ["N", 0.1667, 0.8333, 0.3996], ["N", 0.0, 0.0, 0.3996], ["N", 0.1667, 0.3333, 0.3996], ["N", 0.3333, 0.6667, 0.3996], ["N", 0.3333, 0.1667, 0.3996], ["N", 0.5, 0.5, 0.3996], ["N", 0.6667, 0.8333, 0.3996], ["N", 0.5, 0.0, 0.3996], ["N", 0.6667, 0.3333, 0.3996], ["N", 0.8333, 0.6667, 0.3996], ["N", 0.8333, 0.1667, 0.3996], ["Ga", 0.0, 0.5, 0.3597], ["Ga", 0.1667, 0.8333, 0.3597], ["Ga", 0.0, 0.0, 0.3597], ["Ga", 0.1667, 0.3333, 0.3597], ["Ga", 0.3333, 0.6667, 0.3597], ["Ga", 0.3333, 0.1667, 0.3597], ["Ga", 0.5, 0.5, 0.3597], ["Ga", 0.6667, 0.8333, 0.3597], ["Ga", 0.5, 0.0, 0.3597], ["Ga", 0.6667, 0.3333, 0.3597], ["Ga", 0.8333, 0.6667, 0.3597], ["Ga", 0.8333, 0.1667, 0.3597], ["N", 0.1667, 0.6667, 0.3467], ["N", 0.3333, 1.0, 0.3467], ["N", 0.1667, 0.1667, 0.3467], ["N", 0.3333, 0.5, 0.3467], ["N", 0.5, 0.8333, 0.3467], ["N", 0.5, 0.3333, 0.3467], ["N", 0.6667, 0.6667, 0.3467], ["N", 0.8333, 1.0, 0.3467], ["N", 0.6667, 0.1667, 0.3467], ["N", 0.8333, 0.5, 0.3467], ["N", 0.0, 0.8333, 0.3467], ["N", 1.0, 0.3333, 0.3467], ["H", 0.3333, 1.0, 0.3259], ["H", 0.1667, 0.1667, 0.3259], ["H", 0.3333, 0.5, 0.3259], ["H", 0.5, 0.8333, 0.3259], ["H", 0.6667, 0.6667, 0.3259], ["H", 0.6667, 0.1667, 0.3259], ["H", 0.8333, 0.5, 0.3259], ["H", 0.0, 0.8333, 0.3259], ["H", 1.0, 0.3333, 0.3259], ["Ga", 0.9994, 0.4962, 0.9973], ["Ga", 0.1594, 0.8268, 0.9992], ["Ga", 0.0002, 0.0032, 0.999], ["Ga", 0.1646, 0.3282, 0.0091], ["Ga", 0.331, 0.6621, 0.9976], ["Ga", 0.3328, 0.1749, 0.9986], ["Ga", 0.4991, 0.4997, 0.0069], ["Ga", 0.6619, 0.8333, 0.9988], ["Ga", 0.4961, 0.9974, 0.9965], ["Ga", 0.6699, 0.3369, 0.9977], ["Ga", 0.8305, 0.6686, 0.9957], ["Ga", 0.8306, 0.1615, 0.0066], ["N", 0.1654, 0.6614, 0.0123], ["N", 0.3311, 0.0023, 0.0109], ["N", 0.1655, 0.1633, 0.0152], ["N", 0.3308, 0.4974, 0.0146], ["N", 0.4947, 0.8325, 0.0123], ["N", 0.5031, 0.3343, 0.0135], ["N", 0.6648, 0.6683, 0.013], ["N", 0.8306, 0.9961, 0.014], ["N", 0.6642, 0.1657, 0.0119], ["N", 0.8358, 0.5032, 0.0114], ["N", 0.9946, 0.8333, 0.0122], ["N", 0.9974, 0.3303, 0.0142], ["Ga", 0.1667, 0.6663, 0.0518], ["Ga", 0.3328, 0.9995, 0.0512], ["Ga", 0.1665, 0.1632, 0.0542], ["Ga", 0.3342, 0.5026, 0.0546], ["Ga", 0.4991, 0.8338, 0.0517], ["Ga", 0.5005, 0.3316, 0.0532], ["Ga", 0.6695, 0.6693, 0.0529], ["Ga", 0.8332, 0.9976, 0.0534], ["Ga", 0.6635, 0.166, 0.0526], ["Ga", 0.834, 0.5017, 0.0512], ["Ga", 0.9988, 0.8325, 0.0517], ["Ga", 0.9986, 0.3348, 0.0545], ["N", 0.0, 0.5, 0.0659], ["N", 0.1667, 0.8333, 0.0659], ["N", 0.0, 0.0, 0.0659], ["N", 0.1667, 0.3333, 0.0659], ["N", 0.3333, 0.6667, 0.0659], ["N", 0.3333, 0.1667, 0.0659], ["N", 0.5, 0.5, 0.0659], ["N", 0.6667, 0.8333, 0.0659], ["N", 0.5, 0.0, 0.0659], ["N", 0.6667, 0.3333, 0.0659], ["N", 0.8333, 0.6667, 0.0659], ["N", 0.8333, 0.1667, 0.0659], ["Ga", 0.0, 0.5, 0.1058], ["Ga", 0.1667, 0.8333, 0.1058], ["Ga", 0.0, 0.0, 0.1058], ["Ga", 0.1667, 0.3333, 0.1058], ["Ga", 0.3333, 0.6667, 0.1058], ["Ga", 0.3333, 0.1667, 0.1058], ["Ga", 0.5, 0.5, 0.1058], ["Ga", 0.6667, 0.8333, 0.1058], ["Ga", 0.5, 0.0, 0.1058], ["Ga", 0.6667, 0.3333, 0.1058], ["Ga", 0.8333, 0.6667, 0.1058], ["Ga", 0.8333, 0.1667, 0.1058], ["N", 0.1667, 0.6667, 0.1188], ["N", 0.3333, 1.0, 0.1188], ["N", 0.1667, 0.1667, 0.1188], ["N", 0.3333, 0.5, 0.1188], ["N", 0.5, 0.8333, 0.1188], ["N", 0.5, 0.3333, 0.1188], ["N", 0.6667, 0.6667, 0.1188], ["N", 0.8333, 1.0, 0.1188], ["N", 0.6667, 0.1667, 0.1188], ["N", 0.8333, 0.5, 0.1188], ["N", 0.0, 0.8333, 0.1188], ["N", 1.0, 0.3333, 0.1188], ["Ga", 0.1667, 0.6667, 0.1586], ["Ga", 0.3333, 1.0, 0.1586], ["Ga", 0.1667, 0.1667, 0.1586], ["Ga", 0.3333, 0.5, 0.1586], ["Ga", 0.5, 0.8333, 0.1586], ["Ga", 0.5, 0.3333, 0.1586], ["Ga", 0.6667, 0.6667, 0.1586], ["Ga", 0.8333, 1.0, 0.1586], ["Ga", 0.6667, 0.1667, 0.1586], ["Ga", 0.8333, 0.5, 0.1586], ["Ga", 0.0, 0.8333, 0.1586], ["Ga", 1.0, 0.3333, 0.1586], ["N", 0.0, 0.5, 0.1717], ["N", 0.1667, 0.8333, 0.1717], ["N", 0.0, 0.0, 0.1717], ["N", 0.1667, 0.3333, 0.1717], ["N", 0.3333, 0.6667, 0.1717], ["N", 0.3333, 0.1667, 0.1717], ["N", 0.5, 0.5, 0.1717], ["N", 0.6667, 0.8333, 0.1717], ["N", 0.5, 0.0, 0.1717], ["N", 0.6667, 0.3333, 0.1717], ["N", 0.8333, 0.6667, 0.1717], ["N", 0.8333, 0.1667, 0.1717], ["Ga", 0.0, 0.5, 0.2115], ["Ga", 0.1667, 0.8333, 0.2115], ["Ga", 0.0, 0.0, 0.2115], ["Ga", 0.1667, 0.3333, 0.2115], ["Ga", 0.3333, 0.6667, 0.2115], ["Ga", 0.3333, 0.1667, 0.2115], ["Ga", 0.5, 0.5, 0.2115], ["Ga", 0.6667, 0.8333, 0.2115], ["Ga", 0.5, 0.0, 0.2115], ["Ga", 0.6667, 0.3333, 0.2115], ["Ga", 0.8333, 0.6667, 0.2115], ["Ga", 0.8333, 0.1667, 0.2115], ["N", 0.1667, 0.6667, 0.2245], ["N", 0.3333, 1.0, 0.2245], ["N", 0.1667, 0.1667, 0.2245], ["N", 0.3333, 0.5, 0.2245], ["N", 0.5, 0.8333, 0.2245], ["N", 0.5, 0.3333, 0.2245], ["N", 0.6667, 0.6667, 0.2245], ["N", 0.8333, 1.0, 0.2245], ["N", 0.6667, 0.1667, 0.2245], ["N", 0.8333, 0.5, 0.2245], ["N", 0.0, 0.8333, 0.2245], ["N", 1.0, 0.3333, 0.2245], ["H", 0.3333, 1.0, 0.2453], ["H", 0.1667, 0.1667, 0.2453], ["H", 0.3333, 0.5, 0.2453], ["H", 0.5, 0.8333, 0.2453], ["H", 0.6667, 0.6667, 0.2453], ["H", 0.6667, 0.1667, 0.2453], ["H", 0.8333, 0.5, 0.2453], ["H", 0.0, 0.8333, 0.2453], ["H", 1.0, 0.3333, 0.2453], ["O", 0.1116, 0.9133, 0.9064], ["O", 0.3638, 0.512, 0.8227], ["La", 0.7319, 0.1879, 0.8245], ["Dy", 0.5744, 0.4838, 0.708], ["La", 0.3623, 0.5024, 0.636], ["La", 0.5114, 0.2688, 0.6353], ["O", 0.1709, 0.2962, 0.8618], ["O", 0.6654, 0.9449, 0.706], ["La", 0.1695, 0.3194, 0.9387], ["Dy", 0.8483, 0.7128, 0.7499], ["La", 0.0722, 0.136, 0.6361], ["O", 0.8936, 0.7179, 0.6082], ["O", 0.4964, 0.9992, 0.959], ["O", 0.4009, 0.8869, 0.6652], ["O", 0.6545, 0.1874, 0.6582], ["O", 0.297, 0.8053, 0.9172], ["O", 0.6749, 0.9822, 0.9127], ["O", 0.5744, 0.4628, 0.8629], ["O", 0.2368, 0.8131, 0.8157], ["La", 0.2222, 0.7396, 0.6343], ["La", 0.9628, 0.2964, 0.8784], ["O", 0.9854, 0.6275, 0.7639], ["O", 0.6991, 0.3363, 0.6082], ["Dy", 0.1492, 0.3704, 0.6923], ["Dy", 0.6621, 0.8692, 0.8744], ["La", 0.611, 0.9499, 0.6367], ["O", 0.1624, 0.3378, 0.6094], ["O", 0.972, 0.3614, 0.8342], ["O", 0.0627, 0.9034, 0.7358], ["O", 0.1346, 0.8034, 0.9629], ["O", 0.4941, 0.1962, 0.9126], ["O", 0.0899, 0.0445, 0.8214], ["La", 0.2222, 0.803, 0.7538], ["La", 0.6004, 0.4689, 0.9324], ["La", 0.6744, 0.1816, 0.9272], ["O", 0.686, 0.8304, 0.6085], ["O", 0.9081, 0.924, 0.6597], ["O", 0.9701, 0.2321, 0.6671], ["La", 0.7381, 0.6952, 0.6407], ["Dy", 0.4826, 0.7978, 0.9351], ["O", 0.6703, 0.8571, 0.9627], ["O", 0.364, 0.388, 0.9147], ["O", 0.0036, 0.4499, 0.962], ["O", 0.0145, 0.6413, 0.8631], ["O", 0.6389, 0.9726, 0.8021], ["La", 0.4147, 0.7287, 0.6948], ["La", 0.2393, 0.8205, 0.8723], ["O", 0.7895, 0.8601, 0.7677], ["O", 0.4738, 0.2502, 0.7207], ["La", 0.0519, 0.62, 0.9297], ["O", 0.7936, 0.6691, 0.9597], ["O", 0.4142, 0.7298, 0.768], ["O", 0.5418, 0.7177, 0.6579], ["La", 0.5572, 0.0988, 0.7004], ["La", 0.372, 0.5194, 0.8781], ["O", 0.4658, 0.9833, 0.6086], ["La", 0.8807, 0.3348, 0.6368], ["O", 0.5306, 0.4899, 0.6095], ["O", 0.8395, 0.0558, 0.8494], ["O", 0.3485, 0.6788, 0.6089], ["La", 0.6257, 0.9352, 0.7542], ["La", 0.8529, 0.8974, 0.9327], ["La", 0.5678, 0.2693, 0.7665], ["O", 0.6991, 0.2244, 0.8717], ["La", 0.0766, 0.0487, 0.8731], ["O", 0.1345, 0.468, 0.9068], ["O", 0.2495, 0.2908, 0.6638], ["O", 0.5116, 0.226, 0.8205], ["La", 0.573, 0.5058, 0.8159], ["La", 0.2282, 0.1359, 0.7398], ["O", 0.4067, 0.8983, 0.7252], ["O", 0.3229, 0.2214, 0.9637], ["O", 0.1056, 0.4408, 0.783], ["O", 0.7999, 0.5183, 0.9091], ["La", 0.8817, 0.9595, 0.7025], ["O", 0.2911, 0.1449, 0.6104], ["O", 0.348, 0.622, 0.9628], ["O", 0.0061, 0.1484, 0.9098], ["O", 0.0067, 0.0561, 0.964], ["O", 0.3879, 0.4994, 0.7116], ["O", 0.605, 0.4618, 0.6651], ["O", 0.2174, 0.5707, 0.6642], ["La", 0.9413, 0.3963, 0.7509], ["O", 0.1547, 0.5321, 0.7263], ["O", 0.6962, 0.1837, 0.7423], ["O", 0.8168, 0.6432, 0.8227], ["O", 0.8458, 0.836, 0.8813], ["Dy", 0.5111, 0.2404, 0.8684], ["O", 0.8424, 0.148, 0.6102], ["La", 0.3057, 0.4939, 0.756], ["La", 0.4313, 0.7565, 0.8164], ["Dy", 0.286, 0.0409, 0.8138], ["O", 0.5646, 0.6895, 0.9069], ["O", 0.3028, 0.0529, 0.8598], ["La", 0.8351, 0.8951, 0.8143], ["O", 0.7644, 0.7061, 0.7101], ["O", 0.6597, 0.332, 0.9613], ["O", 0.7946, 0.3622, 0.7909], ["O", 0.3325, 0.0385, 0.7702], ["O", 0.4264, 0.775, 0.8643], ["O", 0.3071, 0.2948, 0.7787], ["O", 0.0754, 0.2169, 0.7269], ["Dy", 0.8132, 0.6299, 0.8706], ["La", 0.1496, 0.3022, 0.8152], ["O", 0.0307, 0.5368, 0.6106], ["La", 0.2865, 0.0111, 0.9375], ["La", 0.9897, 0.5713, 0.814], ["O", 0.6446, 0.5035, 0.755], ["O", 0.628, 0.7374, 0.8347]]}, "definitions": "The barrier for holes is the channel's valence edge less the insulator's, and that for electrons is the insulator's conduction edge less the channel's. By our own rule, the glass's valence edge passes over one filled level for every 20 anions, which in oxides usually puts it 0.2 to 0.7 eV under the highest, and with nitrogen can put it further. Its conduction edge passes over up to as many empty levels that are spread over fewer than ten atoms.", "run_times": ["r²SCAN and HSE06 on the channel's crystal in our DFT code (4 atoms): 11 s on 16 vCPUs (Intel Xeon).", "melt, quench and vibrations of the glass with PET-MAD, 6 runs (90 atoms): 1,246 to 1,771 s each on 4 vCPUs (AMD EPYC).", "r²SCAN relaxation of the glass in our DFT code, 6 runs (90 atoms): 284 to 1,079 s each on 16 vCPUs (Intel Xeon).", "levels of the glass in our DFT code, once with HSE06 and twice with dielectric-dependent PBE0, 6 runs (90 atoms): 351 to 621 s each on 16 vCPUs (Intel Xeon).", "melt and quench of the insulator on the channel with PET-MAD, 10 runs (277 atoms): 611 to 4,599 s each on 16 vCPUs (AMD EPYC, Intel Xeon).", "r²SCAN relaxation of the stack in our DFT code, 10 runs (367 atoms): 597 to 1,580 s each on 16 vCPUs (Intel Xeon)."]}